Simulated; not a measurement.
{"formula": "Ni3In2S2", "space_group": "R-3m", "property": "surface energy and work function", "of": {"face": "(0 0 0 1)", "terminations": ["In, with S at 0.76 Å beneath it as cut", "S, with Ni3In at 1.49 Å beneath it as cut"]}, "method": {"name": "r²SCAN on a slab", "program": "dft", "known_error": "In our r²SCAN tests, work functions were 0.2 eV too low on average and up to 0.7 (37 faces of 16 crystals), and five elements' mean surface energies within 21% of measurement; compounds' are untested."}, "notes": ["The slab has no spin, so any moment that Ni would take up at the face is left out.", "The surface stress is rough: in our test on one face of a metal, it went from 0.8 to 1.9 N/m with the mesh and the thickness.", "The slab's two sides differ, so its energy and stress are their means, and any pair of numbers is in the order of the terminations.", "The slab is bare and stoichiometric. A learned potential (PET-OMat) chose its cut and starting positions, from which r²SCAN relaxed it, with its middle held. A reconstruction may have been missed, and no other thickness was tried."], "values": {"mean_surface_energy_J_per_m2": 0.6, "work_function_eV": [4.58, 5.22], "mean_tensile_surface_stress_averaged_over_directions_N_per_m": 1.1, "outer_atoms_move_out_from_slab_middle_A": [{"In": 0.18}, {"S": 0.01}]}, "structure": {"cell": {"a": 5.375, "c": 13.486}, "sites": [["Ni", "9d", 0.5, 0, 0.5], ["In", "3a", 0, 0, 0], ["In", "3b", 0, 0, 0.5], ["S", "6c", 0, 0, 0.277]], "relaxed_in": "r²SCAN", "starting_structure": "a calculated one from the Materials Project", "slab": {"atoms": 28, "thickness_A": 18.0, "surface_cell": {"a": 5.37, "b": 5.37, "gamma": 120.0}}}, "ground_state": {"method": "r²SCAN", "program": "dft", "energy_above_hull_meV_per_atom": 0, "magnetic_order": "none"}, "notes_on_the_results": {"notes": ["The cut breaks 12.0 Ni–In (2.73 Å) and 8.0 In–S (3.01 Å) bonds per nm², besides 12.0 In–S (3.19 Å) contacts, for the two new faces together.", "Another cut of this face gives 0.59 J/m²."]}, "run_times": {"this_property": ["The learned potential PET-OMat, first guess at the structure, which DFT may not use (7 atoms): 9 s on 4 vCPUs (AMD EPYC).", "The learned potential PET-OMat, screening and relaxations of candidate slabs, 3 runs (at most 112 atoms): from 47 s (1 face) to 5.6 min (12 faces) on 16 vCPUs, summing to 7.4 min.", "r²SCAN relaxation in a fixed cell, 5 runs (cell with vacuum): from 32 s (28 atoms, 49 k-points, 5 steps) to 1.8 min (56 atoms, 28 k-points, 8 steps) on 16 vCPUs (AMD EPYC), summing to 5.5 min.", "r²SCAN single point, 7 runs: from 42 s (28 atoms, 121 k-points, cell with vacuum) to 1.9 min (56 atoms, 66 k-points, cell with vacuum) on 16 vCPUs (AMD EPYC), summing to 8.8 min.", "r²SCAN single point, 3 runs (7 atoms): from 59 s (1,815 k-points) to 2.1 min (1,870 k-points) on 4 vCPUs (AMD EPYC), summing to 5.1 min.", "Together these used 6.2 vCPU-hours.", "These runs were for 5 cuts of its faces together."]}}